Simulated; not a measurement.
{"formula": "ZrTiCuAu", "space_group": "P4mm", "property": "electric field gradients and quadrupole couplings", "method": {"name": "r²SCAN", "program": "dft", "known_error": "These runs use the DFT code's usual PAW data, as the ground state did."}, "notes": ["The gradients are for atoms at rest. Vzz is the tensor's principal value of largest size. A coupling is the size of eQVzz/h, for the isotope's tabulated quadrupole moment Q (Stone, IAEA, INDC(NDS)-0833, 2021).", "Spin–orbit coupling is left out, which can move the gradients at and beside Au. In our tests it moved some heavy elements' by next to nothing, and Bi's in Bi₂Se₃ by over half.", "The gradients are those of the magnetic state, whose order, uneven filling of the orbitals or slight distortion can give a site a gradient or an asymmetry that the structure's symmetry forbids. Where it makes a site's atoms differ, the largest is given. An NQR line leaves out the hyperfine field of that order, which would split it."], "caution": "Some of these results are doubtful; see the notes after them.", "structure": {"cell": {"a": 3.317, "c": 6.205}, "sites": [["Zr", "1a", 0, 0, 0], ["Ti", "1b", 0.5, 0.5, 0.296], ["Cu", "1b", 0.5, 0.5, 0.7546], ["Au", "1a", 0, 0, 0.5253]], "relaxed_in": "r²SCAN", "starting_structure": "a calculated one from the Alexandria database"}, "values": {"sites": {"Zr": {"Vzz_1e21_V_per_m2": 2.97, "asymmetry": 0.0, "isotope": "91Zr", "quadrupole_coupling_size_MHz": 12.7, "highest_NQR_line_MHz": 3.8}, "Ti": {"Vzz_1e21_V_per_m2": 2.12, "asymmetry": 0.0, "isotope": "49Ti", "quadrupole_coupling_size_MHz": 12.7, "highest_NQR_line_MHz": 2.71}, "Cu": {"Vzz_1e21_V_per_m2": -1.6, "asymmetry": 0.0, "isotope": "63Cu", "quadrupole_coupling_size_MHz": 8.49, "highest_NQR_line_MHz": 4.25}, "Au": {"Vzz_1e21_V_per_m2": -16.5, "asymmetry": 0.0, "Vzz_axis": "along c (towards a neighbouring Zr)", "isotope": "197Au", "quadrupole_coupling_size_MHz": 218, "highest_NQR_line_MHz": 109}}}, "ground_state": {"method": "r²SCAN", "program": "dft", "energy_above_hull_meV_per_atom": 66, "magnetic_order": "antiferromagnetic", "kind_of_order_is_decided_in_this_method": false}, "notes_on_the_results": {"notes": ["By Löwdin's projections in the DFT code, Au's d orbitals hold 9.59 electrons, and dxy + dx²−y² − (dxz + dyz)/2 − dz² is +0.04, with z along the axis of Vzz. These counts move charge from anions to cations, so they compare only between sites with like neighbours, and to about 0.03 electron. A positive imbalance makes Vzz more positive, but uneven p orbitals, which aren't counted, often outweigh it.", "The gradient at Au is less sure than the known error says. Those of linear gold(I) were 11 to 38% too small, and those of square-planar gold(III) up to 1.9 mm/s off, most of all where the measured one is near zero.", "At Zr, Ti and Cu, a coarser mesh of k-points may change the gradient by up to a quarter, or by 0.04 × 10²¹ V/m² where it is small.", "The remaining notes are on the crystal's structure and ground state.", "The magnetic order is undecided, since the lowest states are too close to rank with confidence. Only some starts reach its moments, and DFT often gives such a metal moments that the real one lacks, so this one's may not be real."]}, "run_times": {"this_property": ["r²SCAN single point with electric field gradients (8 atoms, 3,087 k-points, spin-polarised): 3.1 min on 16 vCPUs (Intel Xeon).", "r²SCAN single point with electric field gradients on a coarser k-mesh as a check (8 atoms, 1,600 k-points, spin-polarised): 5.0 min on 4 vCPUs (Intel Xeon).", "r²SCAN single point (8 atoms, 1,568 k-points, spin-polarised): 66 s on 16 vCPUs (AMD EPYC).", "Together these used 87 vCPU-minutes."]}}